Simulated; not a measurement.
{"formula": "NbRu", "space_group": "P4/mmm", "property": "electric field gradients and quadrupole couplings", "method": {"name": "r²SCAN", "program": "dft", "known_error": "In our tests on 74 crystals, 83 quadrupole couplings of various elements lay typically 10% from the measured ones, and within 25% four times in five, though small ones can be far off."}, "notes": ["The remaining notes are on the crystal's structure and ground state.", "A real form can lie above another if it is made at high pressure or temperature. DFT can also misrank two forms, as r²SCAN puts rutile above anatase, and hcp Co above bcc."], "caution": "Some of these results are doubtful; see the notes after them.", "values": {"sites": null}, "structure": {"cell": {"a": 3.051, "c": 3.39}, "sites": [["Nb", "1a", 0, 0, 0], ["Ru", "1d", 0.5, 0.5, 0.5]], "relaxed_in": "r²SCAN", "starting_structure": "a calculated one from the Materials Project"}, "ground_state": {"method": "r²SCAN", "program": "dft", "energy_above_hull_meV_per_atom": 80, "magnetic_order": "none"}, "notes_on_the_results": {"notes": ["The gradients are for atoms at rest. Vzz is the tensor's principal value of largest size, in 10²¹ V/m², and η its asymmetry. C_Q is the size of eQVzz/h, for ⁹³Nb, which has spin 9/2 and Q = −320 mb (Stone, IAEA, INDC(NDS)-0833, 2021). None is given as a value, since a gradient at Nb didn't settle.", "The gradient at Nb didn't settle, since its Vzz of about −0.14 changes by 0.06 on a coarser mesh of k-points.", "Vzz at other sites: Ru +3.57.", "At another element's site that isn't called unsure, a coarser mesh of k-points may change the gradient by up to a quarter, or by 0.04 × 10²¹ V/m² where it is small.", "The remaining notes are on the crystal's structure and ground state.", "The crystal lies 80 meV per atom above another structure of this formula, one built by analogy with a form of Nb₅VRu₆, in space group Immm."]}, "run_times": {"this_property": ["r²SCAN single point with electric field gradients, 2 runs (2 atoms): 8 s (12,274 k-points) and 18 s (31,096 k-points) on 4 vCPUs."]}}